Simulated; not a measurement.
{"series": "Ru(C6H6)(tmm)* + O* → Ru(cyclo[CCHCHCHCHCH])(tmm)* + OH* (tmm is trimethylenemethane, C4H6) (C6H6 is benzene, C6H6) on Ru(0001)", "what_changes": "the layer that covers the face", "about": "These values are gathered from the members' own records, and the series may have further members that aren't given here. A pair of members is compared in the methods that have both. The methods disagree on it if two put it in opposite orders, each by more than any stated margin, and it's otherwise too close to tell if one is within that margin. Signs are counted likewise. A percentage is null where the mean size is within the margin. Agreement between methods doesn't show that they're right.", "quantities": [{"quantity": "the top above the reactants, in eV", "methods_and_checks": ["Plane-wave PAW DFT. rev-vdW-DF2 made the structures and vibrations, from starts that learned potentials proposed, and r²SCAN+rVV10, optB88-vdW and RPBE are single points on those structures. optB88-vdW is close kin to rev-vdW-DF2, so their agreement shows little. RPBE has no dispersion, so it binds large fragments too weakly, to the slab and to each other. A star marks what is adsorbed. Energies are electronic, with no zero-point energy unless they say so. PET-MAD ran with D3 dispersion. A covered cell keeps its whole layer, and no barrier to getting through that is counted. Against 15 barriers of small molecules on Ru, Rh, Ir and NiAl, derived from measurements (three are those of functionals that match molecular beams, one of them RPBE), the mean absolute error was 0.41 eV (46% of the mean size) in rev-vdW-DF2, 0.50 (55%) in r²SCAN+rVV10, 0.35 (39%) in optB88-vdW and 0.16 (18%) in RPBE. On average rev-vdW-DF2 put the 7 from the gas 0.56 eV (77%) too low, the 5 splittings on the surface 0.29 eV (31%) too low and the 3 recombinations 0.28 eV (22%) too high. In rev-vdW-DF2, 29 differences between them of over 0.2 eV (0.87 on average) were 58% off, and 86% had the right sign. So rev-vdW-DF2 missed our pass mark (0.2 eV and 25%, with differences under 50% off and 85% right in sign). RPBE met it. Trends between faces are barely tested. No measured case had a halogen, a precursor or a large ligand, or was on Mo or a silicide. That check is of clean faces. Among spectators only two values were checked, water's binding among O on Ru and CO's barrier to burning among O on Rh (with 0.44 of a layer, against the measured 0.5), and the mean absolute error was 0.18 eV (20% of the mean size) in rev-vdW-DF2, 0.33 (37%) in r²SCAN+rVV10, 0.18 (21%) in optB88-vdW and 0.27 (30%) in RPBE. These are too few for a pass."], "members": [{"member": "none", "rev-vdW-DF2": 1.54, "r²SCAN+rVV10": 1.64, "optB88-vdW": 1.59, "RPBE": 1.56}, {"member": "O*, 16 in the cell, or 10.1 a nm²", "note": "On the lowest proposed path DFT couldn't converge this step's saddle, so the barrier is only an estimate, which may be too high or too low.", "rev-vdW-DF2": 1.21, "r²SCAN+rVV10": 1.29, "optB88-vdW": 1.24, "RPBE": 1.28}], "agreement": {"margin": 0.05, "all methods but RPBE": {"on_each_member's_sign": {"agree": 2, "disagree": 0}, "on_each_pair's_order": {"agree": 1, "disagree": 0}}, "all methods": {"on_each_member's_sign": {"agree": 2, "disagree": 0}, "on_each_pair's_order": {"agree": 1, "disagree": 0}}, "r²SCAN+rVV10 against rev-vdW-DF2": {"on_each_member's_sign": {"agree": 2, "disagree": 0}, "on_each_pair's_order": {"agree": 1, "disagree": 0}, "mean_difference": 0.09, "mean_absolute_difference_as_percent_of_the_mean_size": 6.5, "mean_absolute_difference_in_changes_between_members_as_percent_of_their_mean_size": 6.1}, "optB88-vdW against rev-vdW-DF2": {"on_each_member's_sign": {"agree": 2, "disagree": 0}, "on_each_pair's_order": {"agree": 1, "disagree": 0}, "mean_difference": 0.04, "mean_absolute_difference_as_percent_of_the_mean_size": 2.9, "mean_absolute_difference_in_changes_between_members_as_percent_of_their_mean_size": 6.1}, "RPBE against rev-vdW-DF2": {"on_each_member's_sign": {"agree": 2, "disagree": 0}, "on_each_pair's_order": {"agree": 1, "disagree": 0}, "mean_difference": 0.045, "mean_absolute_difference_as_percent_of_the_mean_size": 3.3, "mean_absolute_difference_in_changes_between_members_as_percent_of_their_mean_size": 15.2}}}]}